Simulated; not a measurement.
{"formula": "Ba8Pt4Ag", "space_group": "Cm", "property": "plasma frequency and Fermi velocity", "method": {"name": "r²SCAN", "program": "The DFT code and BoltzTraP2 26.3.1", "known_error": "In our tests on 28 metals, its plasma frequencies missed the measured ones by 13% in the median and were mostly too high, most of all in the magnets Fe and FeSn, at 1.7 and 2.6 times the measured."}, "notes": ["BoltzTraP2 interpolated the bands from 792 irreducible k-points. The sums over the Fermi surface are at 300 K, without spin–orbit coupling. The plasma frequency is Drude's, unscreened. All electrons are taken to have one mean free path λ, which isn't calculated. Correlations that make electrons heavier are left out."], "caution": "The crystal's structure or ground state is in some doubt; see the notes after the results.", "structure": {"cell": {"a": 22.243, "b": 4.637, "c": 15.921, "beta": 135.38}, "sites": [["Ba", "2a", 0, 0, 0], ["Ba", "2a", 0.0166, 0, 0.2805], ["Ba", "2a", 0.0369, 0, 0.6944], ["Ba", "2a", 0.308, 0, 0.9572], ["Ba", "2a", 0.3988, 0, 0.373], ["Ba", "2a", 0.6682, 0, 0.6241], ["Ba", "2a", 0.6909, 0, 0.041], ["Ba", "2a", 0.7101, 0, 0.3255], ["Pt", "2a", 0.0335, 0, 0.4934], ["Pt", "2a", 0.1978, 0, 0.1773], ["Pt", "2a", 0.5084, 0, 0.1414], ["Pt", "2a", 0.676, 0, 0.8295], ["Ag", "2a", 0.3657, 0, 0.5592]], "relaxed_in": "r²SCAN", "starting_structure": "a calculated one from the Alexandria database"}, "values": {"plasma_frequency_eV": 1.29, "rms_fermi_velocity_1e5_m_per_s": 2.73, "resistivity_times_mean_free_path_1e-16_ohm_m2": 86.1, "lowest_plasma_frequency_eV": 1.08, "highest_plasma_frequency_eV": 1.51, "resistivity_times_mean_free_path_along_best_axis_1e-16_ohm_m2": 63.8, "resistivity_times_mean_free_path_along_worst_axis_1e-16_ohm_m2": 117}, "ground_state": {"method": "r²SCAN", "program": "dft", "energy_above_hull_meV_per_atom": 77, "magnetic_order": "none"}, "notes_on_the_results": {"notes": ["The plasma frequency is 1.51 eV along b, 1.24 at 6° from a and 1.08 at 6° from the normal to the ab plane, with a root mean square of 1.29. On their own k-mesh, these sums have 0.38 states per eV and atom at the Fermi level.", "The resistivity times λ is 63.8 × 10⁻¹⁶ Ω m² along b, 94.4 at 14° from a and 117 at 14° from the normal to the ab plane, with a harmonic mean of 86.1.", "The remaining notes are on the crystal's structure and ground state.", "The crystal's relaxation moved far from the starting structure."]}, "run_times": {"this_property": ["r²SCAN single point with band energies, 7 runs (13 atoms, 81 k-points): from 18 s (bands at 104 k-points) to 2.9 min (bands at 320 k-points) on 16 vCPUs, summing to 9.5 min.", "BoltzTraP2, band interpolation and Boltzmann transport, 4 runs (13 atoms, 7 bands): from 2 s (40 irreducible k-points) to 4 s (792 irreducible k-points) on 4 vCPUs (Intel Xeon), summing to 11 s.", "Together these used 2.6 vCPU-hours."]}}